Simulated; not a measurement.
{"formula": "MnInGaO4", "space_group": "Imma", "property": "electronic permittivity and Born charges", "method": {"name": "HSE06 perturbation theory, with the ions held, on the structure from r²SCAN+U (U = 1.7 eV on Mn), in its magnetic order", "program": "dft", "known_error": "In our tests of HSE06 on 15 magnetic insulators, beside four in which it gave no value or didn't finish, the electronic permittivity was typically 6% from the measured one, and no crystal's mean error was much over 10%, except in two compounds of Eu, whose values were 20 and 51% too high."}, "notes": ["The indices and the reflectance, at normal incidence, hold well below the gap and above the vibrations, and the polarisability is by Clausius and Mossotti's relation. A single permittivity is a mean over directions, and the single index and the reflectance follow from the mean electronic permittivity. The principal indices are listed lowest first, and the birefringence is their spread.", "Tensors have x along a and y in the plane of a and b, and a Born tensor is that of the atom at its site's listed position, with a row for each direction of the field. An element's sites are numbered in the structure's order.", "The structure's stability wasn't tested in HSE06.", "The remaining notes are on the crystal's structure and ground state.", "In our tests on oxides of divalent Mn or Ni, the gap in r²SCAN with a U was mostly too narrow, by up to 1.8 eV.", "r²SCAN+U can choose the wrong magnetic order, or give one to a crystal that really has none."], "caution": "Some of these results are doubtful; see the notes after them.", "values": {"electronic_permittivity": 4.0, "refractive_index": 2.0, "principal_refractive_indices": [1.98, 2.0, 2.021], "birefringence": 0.04, "reflectance_below_the_gap": 0.111, "electronic_polarisability_Å3_per_formula_unit": 9.88, "electronic_permittivity_tensor": [[3.92, 0, 0], [0, 4.08, 0], [0, 0, 4.0]], "born_charges_e": [{"site": "Mn", "mean": 2.38, "tensor": [[2.28, 0, 0.04], [0, 2.57, 0], [0.04, 0, 2.3]]}, {"site": "In", "mean": 3.27, "tensor": [[3.09, 0, 0], [0, 3.39, -0.05], [0, -0.03, 3.33]]}, {"site": "Ga", "mean": 3.11, "tensor": [[3.21, 0, 0], [0, 3.01, 0], [0, 0, 3.12]]}, {"site": "O1", "mean": -2.17, "tensor": [[-1.8, 0, 0], [0, -2.52, 0.43], [0, 0.42, -2.2]]}, {"site": "O2", "mean": -2.21, "tensor": [[-2.49, 0, 0.46], [0, -1.96, 0], [0.46, 0, -2.17]]}]}, "structure": {"cell": {"a": 6.041, "b": 6.292, "c": 8.705}, "sites": [["Mn", "4c", 0.25, 0.25, 0.25], ["In", "4a", 0, 0, 0], ["Ga", "4e", 0, 0.25, 0.633], ["O", "8h", 0, -0.001, 0.2484], ["O", "8i", 0.2494, 0.25, 0.9986]], "relaxed_in": "r²SCAN+U (U = 1.7 eV on Mn)", "starting_structure": "a calculated one from the Alexandria database"}, "ground_state": {"method": "r²SCAN+U", "program": "dft", "energy_above_hull_meV_per_atom": 52, "magnetic_order": "antiferromagnetic"}, "notes_on_the_results": {"notes": ["Where the gap without exact exchange is narrow or closed, as it is here, HSE06's electronic permittivity can be far off."]}, "run_times": {"this_property": ["HSE06 single point (28 atoms, 24 k-points, spin-polarised): 89 s on 16 vCPUs (Intel Xeon).", "HSE06 DFPT permittivity and Born charges with their ground state (28 atoms, 24 k-points, spin-polarised): 46 min on 32 vCPUs (Intel Xeon).", "Together these used 25 vCPU-hours."]}}